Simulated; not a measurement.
{"formula": "EuFe2P2", "space_group": "I4/mmm", "property": "phonon spectrum", "method": {"name": "harmonic phonons by finite displacements in r²SCAN", "program": "The DFT code for the forces and phonopy 4.13 for the interpolation, with our own scripts for the force constants and sums", "known_error": "In our tests on crystals that r²SCAN makes magnetic metals, the highest optical frequency at Γ, without any longitudinal shift, was typically 4% from the measured one and at worst 19% (12 crystals), but it gave a stable ferromagnet (hcp Co) a large imaginary mode in two programs."}, "notes": ["The force constants are from frozen waves at 10 distinct wavevectors, on a superlattice that is at least 10 Å across.", "Its magnetic state has less symmetry than its space group, as has any distortion that comes with it, which can split modes, and where it makes two kinds of one named point, the softer is listed.", "The electrons are smeared by 0.15 eV, which weakens any anomaly that comes from the Fermi surface.", "The sums over the modes are given whether or not the crystal survives to each temperature, and leave out anharmonicity, thermal expansion, the electrons' part and the spins' part.", "The k-points can move a metal's low modes far: in our tests a denser mesh raised one by half in one metal, and made a large imaginary one real in another.", "An instability that the Fermi surface causes between the calculated wavevectors could be missed, as could a weak one to a uniform strain.", "The Debye temperature is that of a Debye spectrum with the same mean frequency, and can lie far from the usual one, which rests on the sound waves.", "The dispersion's lines are in the reciprocal axes of the conventional cell, and run from Γ up to the wave that doubles the primitive cell. A point with * is interpolated, which is least sure for the lowest branches, and can make a real mode imaginary. The moments make some equivalent directions unlike. Each line is only one of those, and its indices don't say which.", "Wavevectors q are in the reciprocal axes of the conventional cell.", "The remaining notes are on the crystal's structure and ground state.", "r²SCAN can make the volume of a compound of divalent Eu 5% too small.", "r²SCAN puts europium's filled 4f states too high, which often closes a gap.", "In square sheets of Fe in tetrahedra, r²SCAN gives moments that are too large, and often a gap. Real crystals with such sheets are mostly metals, with smaller moments or, as in FeSe and LiFeAs, no magnetic order.", "r²SCAN can give a metal moments that are too large, or that the real one lacks, and can choose the wrong order."], "caution": "Some of these results are doubtful; see the notes after them.", "values": {"has_imaginary_modes": false, "highest_frequency_cm-1": 374, "optical_frequencies_at_gamma_cm-1": [99, 99, 114, 150, 202, 233, 283, 325, 339, 362, 363, 371], "frequencies_at_zone_boundary_cm-1": {"q = (0, 0, 1)": [67, 70, 70, 72, 91, 95, 144, 204, 228, 240, 335, 356, 360, 367, 372], "q = (1/2, 0, 1/2)": [70, 82, 95, 122, 137, 141, 147, 210, 220, 307, 311, 345, 352, 361, 362], "q = (1/2, 1/2, 0)": [81, 94, 100, 117, 156, 174, 187, 200, 232, 310, 332, 346, 349, 358, 365]}, "dispersion_cm-1": {"(ζ, 0, 0)": {"ζ = 0": [0, 0, 0, 99, 99, 114, 150, 202, 233, 283, 325, 339, 362, 363, 371], "ζ = 1/4*": [54, 58, 87, 109, 111, 126, 153, 208, 222, 280, 329, 348, 350, 361, 368], "ζ = 1/2*": [71, 82, 94, 120, 138, 141, 146, 210, 220, 304, 316, 341, 354, 359, 363], "ζ = 3/4*": [69, 73, 80, 99, 114, 124, 155, 213, 218, 249, 340, 347, 358, 363, 367], "ζ = 1": [67, 70, 70, 72, 91, 95, 144, 204, 228, 240, 335, 356, 360, 367, 372]}, "(ζ, ζ, 0)": {"ζ = 0": [0, 0, 0, 99, 99, 114, 150, 202, 233, 283, 325, 339, 362, 363, 371], "ζ = 1/8*": [36, 46, 67, 106, 110, 117, 152, 206, 227, 280, 328, 341, 354, 364, 371], "ζ = 1/4*": [66, 80, 89, 103, 124, 155, 172, 213, 220, 282, 331, 334, 347, 366, 372], "ζ = 3/8*": [81, 96, 98, 106, 142, 156, 204, 207, 230, 306, 318, 336, 354, 360, 370], "ζ = 1/2": [82, 100, 101, 116, 149, 152, 201, 215, 234, 313, 326, 345, 349, 358, 364]}, "(0, 0, ζ)": {"ζ = 0": [0, 0, 0, 99, 99, 114, 150, 202, 233, 283, 325, 339, 362, 363, 371], "ζ = 1/4*": [19, 20, 26, 97, 97, 114, 150, 202, 232, 274, 332, 338, 362, 364, 371], "ζ = 1/2*": [38, 38, 52, 91, 92, 112, 148, 203, 230, 258, 337, 344, 361, 365, 372], "ζ = 3/4*": [55, 55, 75, 82, 82, 106, 145, 203, 229, 245, 336, 353, 361, 367, 372], "ζ = 1": [67, 70, 70, 72, 91, 95, 144, 204, 228, 240, 335, 356, 360, 367, 372]}}, "density_of_states": {"bin_width_cm-1": 20, "percent_of_modes": [0, 0, 2, 7, 12, 9, 6, 6, 3, 2, 10, 4, 1, 2, 2, 3, 6, 14, 12]}, "mean_frequency_cm-1": 217, "mean_frequency_by_element_cm-1": {"Eu": 86, "Fe": 219, "P": 280}, "debye_temperature_of_the_mean_frequency_K": 415, "widest_gap_cm-1": 6, "branch_groups": [{"branches": 9, "range_cm-1": [0, 234], "kinetic_energy_percent": {"Fe": 47, "Eu": 33, "P": 20}}, {"branches": 6, "range_cm-1": [240, 374], "kinetic_energy_percent": {"P": 70, "Fe": 30}}], "zero_point_energy_meV_per_atom": 40.3, "vibrational_free_energy_meV_per_atom": {"50 K": 40, "100 K": 37, "200 K": 21, "298 K": -4, "600 K": -124, "1000 K": -341}, "vibrational_entropy_J_per_K_mol_atoms": {"50 K": 2.8, "100 K": 9.2, "200 K": 20.7, "298 K": 29.1, "600 K": 45.6, "1000 K": 58.1}, "isochoric_heat_capacity_J_per_K_mol_atoms": {"50 K": 5.9, "100 K": 12.8, "200 K": 19.9, "298 K": 22.4, "600 K": 24.3, "1000 K": 24.7}, "isochoric_specific_heat_at_298_K_J_per_g_K": 0.344, "mean_on_site_force_constant_N_per_m": {"Eu": 70, "Fe": 187, "P": 158}, "rms_displacement_along_one_axis_at_298_K_Å": {"Eu": 0.089, "Fe": 0.078, "P": 0.083}, "rms_displacement_along_one_axis_at_0_K_Å": {"Eu": 0.037, "Fe": 0.042, "P": 0.049}, "rms_displacement_by_axis_at_298_K_Å": {"Eu": {"c": 0.093, "perpendicular to c": 0.087}, "Fe": {"c": 0.091, "perpendicular to c": 0.071}, "P": {"c": 0.091, "perpendicular to c": 0.078}}}, "structure": {"cell": {"a": 3.811, "c": 11.41}, "sites": [["Eu", "2a", 0, 0, 0], ["Fe", "4d", 0, 0.5, 0.25], ["P", "4e", 0, 0, 0.3576]], "relaxed_in": "r²SCAN", "starting_structure": "a calculated one from the Materials Project"}, "ground_state": {"method": "r²SCAN", "program": "dft", "energy_above_hull_meV_per_atom": 0, "magnetic_order": "antiferromagnetic"}, "notes_on_the_results": {"notes": ["The zone's boundary is listed only where a wave doubles the cell. The softest mode there has 97% of its kinetic energy on Eu, and moves the atoms mostly perpendicular to c. Eu moves furthest.", "It's calculated as a metal, without LO–TO splitting, so if the real crystal has a gap, the top of each band of modes may be too low.", "The forces are those of its calculated antiferromagnetic order at 0 K.", "The remaining notes are on the crystal's structure and ground state.", "In its magnetic order, a distortion strains the crystal by up to 1.2%, which is averaged out in the structure that is given."]}, "run_times": {"this_property": ["r²SCAN single point, 67 runs (spin-polarised): from 44 s (10 atoms, 576 k-points) to 6.8 min (20 atoms, 288 k-points) on 16 vCPUs, summing to 3.2 h.", "phonopy, phonon spectrum and thermal properties from given force constants (5 atoms): 2 s on 4 vCPUs (AMD EPYC).", "phonopy, phonon density of states from given force constants (5 atoms): 2 s on 4 vCPUs (AMD EPYC).", "phonopy, phonon dispersion from given force constants (5 atoms): 2 s on 4 vCPUs (AMD EPYC).", "Together these used 52 vCPU-hours."]}}